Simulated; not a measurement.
{"formula": "YWN3", "space_group": "Pm", "property": "effective masses", "method": {"name": "r²SCAN without spin–orbit coupling or phonons, as the bare bands' conductivity masses, averaged over each edge's carriers at 300 K", "program": "The DFT code and BoltzTraP2 26.3.1", "known_error": "In our tests against HSE06 with spin–orbit coupling, r²SCAN's mean masses were 8% off for the electrons of 12 semiconductors and 13% off for the holes of nine, which were mostly too light."}, "notes": ["A carrier's mass is the harmonic mean over directions.", "The distance to the next band is the least at one k-point, among the states within 0.1 eV of the edge.", "The remaining notes are on the crystal's structure and ground state.", "The gap in r²SCAN is typically 20 to 30% too narrow, by our tests."], "caution": "The crystal's structure or ground state is in some doubt; see the notes after the results.", "values": {"electron_mass_mₑ": 0.42, "electron_masses_by_direction_mₑ": {"at 6° from the normal to the ab plane": 2.1, "across that direction": 0.3}, "electron_density_of_states_mass_mₑ": 0.56, "effective_density_of_conduction_states_at_300_K_per_cm3": 1e+19, "conduction_bottom_at": "Γ", "distance_to_the_next_conduction_band_eV": 2.15, "hole_mass_mₑ": 0.62, "hole_masses_by_direction_mₑ": {"at 10° from a": 0.42, "along b": 0.48, "at 10° from the normal to the ab plane": 2.4}, "hole_density_of_states_mass_mₑ": 0.74, "effective_density_of_valence_states_at_300_K_per_cm3": 1.6e+19, "valence_top_at": "Γ", "distance_to_the_next_valence_band_eV": 0.96}, "structure": {"cell": {"a": 4.05, "b": 3.618, "c": 5.605, "beta": 111.84}, "sites": [["Y", "1a", 0, 0, 0], ["W", "1b", 0.272, 0.5, 0.6306], ["N", "1a", 0.3996, 0, 0.7932], ["N", "1b", 0.1128, 0.5, 0.2879], ["N", "1b", 0.8561, 0.5, 0.7048]], "relaxed_in": "r²SCAN", "starting_structure": "a calculated one from the Alexandria database"}, "ground_state": {"method": "r²SCAN", "program": "dft", "energy_above_hull_meV_per_atom": 81, "magnetic_order": "none"}, "notes_on_the_results": {"notes": ["The remaining notes are on the crystal's structure and ground state.", "The crystal lies 81 meV per atom above another structure of this formula, one from our own calculations in space group Pnma."]}, "run_times": {"this_property": ["r²SCAN single point with band energies, 5 runs (5 atoms, 120 k-points): from 9 s (bands at 193 k-points) to 32 s (bands at 320 k-points) on 4 vCPUs (AMD EPYC), summing to 98 s.", "BoltzTraP2, band interpolation and Boltzmann transport (5 atoms, 2 bands, 713 irreducible k-points): 13 s on 4 vCPUs (AMD EPYC).", "Together these used 7.4 vCPU-minutes."]}}